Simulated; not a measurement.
{"formula": "RbPdInF6", "space_group": "C2", "property": "spin–orbit splittings at the band edges", "method": {"name": "r²SCAN with spin–orbit coupling", "program": "dft", "known_error": "In our tests on 11 semiconductors with no atom heavier than tellurium, r²SCAN's split-off energies were typically 5% under the measured ones (in Carrier and Wei, arXiv:cond-mat/0403409), while its gaps are usually too narrow, and its spin splittings have had only one test against measurement (Sakano et al., arXiv:1205.3005)."}, "notes": ["The bands, and so the gap, were made self-consistent with spin–orbit coupling, with no atom moved.", "Coordinates of k are in the reciprocal axes of the conventional cell.", "The remaining notes are on the crystal's structure and ground state.", "In our tests on compounds of Rh, Ir, Pd, Pt or Au with oxygen or a halogen, the gap in r²SCAN was typically 30 to 50% narrower than HSE06's, which may itself be too wide."], "structure": {"cell": {"a": 6.104, "b": 9.312, "c": 6.051, "beta": 95.24}, "sites": [["Rb", "2a", 0, 0, 0], ["Pd", "2b", 0, 0.6956, 0.5], ["In", "2b", 0, 0.3489, 0.5], ["F", "4c", 0.1368, 0.2319, 0.753], ["F", "4c", 0.1569, 0.5345, 0.6589], ["F", "4c", 0.193, 0.8453, 0.6536]], "relaxed_in": "r²SCAN", "starting_structure": "a calculated one from the Alexandria database"}, "values": {"r²SCAN_gap_without_the_coupling_eV": 1.62, "r²SCAN_gap_with_the_coupling_eV": 1.59, "valence_top_at": "zone-boundary point k = (0, 0, 0.5)", "conduction_bottom_at": "near k = (0.03, 0.73, −0.5)", "valence_spin_splitting_meV": 0, "valence_spin_splitting_coefficient_α_eV_Å": "under 0.05", "conduction_spin_splitting_meV": 2}, "ground_state": {"method": "r²SCAN", "program": "dft", "energy_above_hull_meV_per_atom": 105, "magnetic_order": "none"}, "notes_on_the_results": {"notes": ["Without the coupling, neither edge is a threefold level that lies clear of the other bands, so no split-off energy is given.", "Spins at the valence edge: the band's two branches lie within 1 meV of each other. Near the zone-boundary point k = (0, 0, 0.5) they have no splitting that is linear in k, or one with a coefficient under 0.05 eV Å. The fit gives about 0.022, which is too small to be resolved here.", "Spins at the conduction edge: the band's two branches lie 2.1 meV apart. The edge lies 0.186 Å⁻¹ from the zone-boundary point k = (0, 1, 0.5), where time reversal makes them meet, and 2.2 meV lower than the band there. That is more than the splitting, so the edge has been moved by something else, and no linear coefficient describes it."]}, "run_times": {"this_property": ["r²SCAN+SOC single point with band energies (9 atoms, 60 k-points, with a search for the band edges over many further k-points): 27 s on 16 vCPUs (Intel Xeon)."]}}